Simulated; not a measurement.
{"reaction": "In(OEt) → InH + MeCHO", "what": "β-Hydride elimination from OEt in ethoxoindium, in the gas", "ligands": {"OEt": "ethoxo"}, "about": "Each species is calculated as one uncharged molecule in vacuum, in its lowest form found, whatever its form in a real solid, liquid or vapour. Molecules are chosen to fill series, and some have never been made.", "series": ["β-Hydride elimination from OEt in M(OEt), in the gas", "β-Hydride elimination from X in InX, in the gas"], "method": {"program": "The DFT code, in Gaussian basis sets, with all electrons and scalar relativity (X2C).", "structures": "Shapes, conformers and spins were searched with the learned potential OrbMol-v2. The lowest few of each spin were then relaxed in PBE0-D3(BJ), which also gave the harmonic vibrations. That used x2c-TZVPPall on C and H, and the energies' basis on other atoms.", "energies": "Single points on those structures, each with a search for lower electronic states, in x2c-TZVPPall (quadruple zeta from K on) with added diffuse functions, and with no counterpoise correction. Open shells are unrestricted, and so is a singlet where that lowers it. Each species has the spin that is lowest in ωB97M-V, which is the main method. ωB97M(2) is a double hybrid.", "CCSD(T)": "On restricted Hartree–Fock orbitals, in x2c-TZVPPall, plus MP2's change on going to x2c-QZVPPall with added diffuse functions. Hf to Hg instead have cc-pwCVTZ-PP and cc-pwCVQZ-PP, with core potentials. The valence is correlated, with any shells just under it, and the rest is frozen. It isn't extrapolated to a complete basis.", "thermal_terms": "An ideal gas at 1 bar, of rigid rotors with PBE0-D3(BJ)'s unscaled harmonic vibrations. The entropy of modes under about 100 cm⁻¹ is damped by Grimme's formula. Only one conformer counts, so entropies and free energies of floppy molecules are rough. All the methods share these terms, and the spin–orbit shift.", "charges_and_bond_orders": "Intrinsic charges and spin populations come from the DFT code's own form of intrinsic atomic orbitals, and bond orders are Wiberg–Mayer indices in similar orbitals.", "spin_orbit_coupling": "Its shift is that of self-consistent two-component PBE0, in a triple-zeta basis with spin–orbit core potentials on heavy atoms. A light degenerate radical has its first-order lowering instead, and a free F, Cl or Br atom has its hydride's shift plus that lowering (an atom's from the DFT code's built-in PBE atom)."}, "check_against_measurements": "This kind of step is unchecked, as the check had no such case. On 16 measured enthalpies of reductive elimination (of H2, CH4, SiH4 or a halogen, mostly from groups 13 and 14), ωB97M-V is off by a mean of 11 kJ/mol (3.7%), and passes the marks that were set beforehand.", "check_of_the_search": "Of 139 random reactions that were searched again, with 2.5 times the effort and other random starts, 0 of 263 species and 2 of 32 saddles came out over 4 kJ/mol lower. The largest fall in a barrier was 41 kJ/mol (13%). The reaction enthalpies moved by a mean of 0.1 kJ/mol (0.04%). That leaves out 1 whose repeat hadn't ended.", "products_less_reactants": {"enthalpy_at_298_K_kJ_per_mol": {"ωB97M-V": 157.5, "PBE0-D3(BJ)": 166.1, "r²SCAN-D4": 169.9, "ωB97M(2)": 165.3, "CCSD(T)": 162.9}, "agreement": "The 5 values agree on its sign. They span 12 kJ/mol, or 8% of ωB97M-V's.", "its_parts_kJ_per_mol": {"ωB97M-V electronic energy": 180.2, "spin–orbit shift": -0.7, "PBE0-D3(BJ) zero-point energy": -25.8, "heating to 298 K": 3.8}, "PBE0-D3(BJ)_entropy_at_298_K_J_per_mol_K": 140, "ωB97M-V_Gibbs_energy_at_1_bar_kJ_per_mol": {"298 K": 116, "500 K": 85, "700 K": 54}, "D3(BJ)_dispersion's_part_of_PBE0's_value_kJ_per_mol": 7.3}, "barrier": {"path": "One step, in the reactant's spin, in which a hydrogen moves from the ligand's β carbon to the centre, through a four-membered ring. No other mechanism was searched, and one may be faster.", "search": "It's the lowest found in 16 tries with the learned potential OrbMol-v2, refined in ωB97M-V. It was followed downhill to both sides in ωB97M-V too. ", "check_against_measurements": "This reaction counts as unchecked, as the check had too few cases like it. A check on 9 measured activation energies (of β-hydride elimination from alkyls of B, Al and Ga, and of the decay of SiH4, Si2H6 and GeH4) missed its marks, as only 5 gave a saddle in PBE0. With ωB97M-V added for such saddles, 9 of the same cases give one, and ωB97M-V is off by a mean of 10 kJ/mol (6.3%), and most on Si2H6, whose saddle lies under its products. Its changes between like molecules are 83% off, and too few are clear for a verdict.", "notes": ["PBE0-D3(BJ) gave no saddle here that could be followed down to both sides, so for this barrier the structures and vibrations of the saddle and the reactants are ωB97M-V's.", "In enthalpy the saddle lies below the separate products, so parting those takes more than this barrier."], "from_the_separate_reactants_to_the_saddle_without_tunnelling": {"enthalpy_at_298_K_kJ_per_mol": {"ωB97M-V": 127.5, "PBE0-D3(BJ)": 126.1, "r²SCAN-D4": 120.4, "ωB97M(2)": 134.2, "CCSD(T)": 133.2}, "agreement": "The 5 values agree on its sign. They span 14 kJ/mol, or 11% of ωB97M-V's.", "its_parts_kJ_per_mol": {"ωB97M-V electronic energy": 147.1, "spin–orbit shift": -0.2, "ωB97M-V zero-point energy": -18.9, "heating to 298 K": -0.5}, "ωB97M-V_entropy_at_298_K_J_per_mol_K": 0, "ωB97M-V_Gibbs_energy_at_1_bar_kJ_per_mol": {"298 K": 127, "500 K": 126, "700 K": 123}, "D3(BJ)_dispersion's_part_of_PBE0's_value_kJ_per_mol": 0.0}, "saddle_in_ωB97M-V_with_PBE0's_charges_and_orders": {"imaginary_wavenumber_cm⁻¹": 132, "breaking": [{"bond": "C–H", "length_Å": 2.158, "order": 0.12}, {"bond": "In–O", "length_Å": 2.447, "order": 0.28}], "forming": [{"bond": "In–H", "length_Å": 1.899, "order": 0.73}], "moving_hydrogen's_intrinsic_charge_e": -0.25, "centre's_intrinsic_charge_e": 0.31, "atoms_Å": "In 0.000 0.000 0.000; C 1.837 -1.678 2.805; C 0.413 -1.575 2.362; O 0.005 -2.069 1.306; H 1.939 -2.606 3.375; H 2.108 -0.846 3.450; H 2.504 -1.732 1.947; H 0.505 0.496 1.762; H -0.306 -1.209 3.105"}}, "rates": {"method": "Transition-state theory for this one path, with no tunnelling or recrossing. It's capped where the step or its reverse would outrun the collisions of hard spheres 5 Å across. It's the forward rate alone, in the high-pressure limit, so a small molecule at a reactor's pressure can be far slower, and a surface far faster. The rates aren't checked against measurements, and an error of 10 kJ/mol changes one 8-fold at 300 °C. The methods share their entropies, whose error can be tenfold too, and isn't in the spread.", "200 °C": {"log10_of_the_rate_per_s": {"ωB97M-V": -0.9, "PBE0-D3(BJ)": -1.0, "r²SCAN-D4": -1.4, "ωB97M(2)": -1.6, "CCSD(T)": -1.5}, "spread_across_methods_in_powers_of_ten": 0.7, "in_ωB97M-V": {"set_by": "the saddle", "ΔH_kJ_per_mol": 128, "log10_of_the_prefactor_of_exp(−ΔH/RT)_per_s": 13.2}}, "300 °C": {"log10_of_the_rate_per_s": {"ωB97M-V": 1.7, "PBE0-D3(BJ)": 1.8, "r²SCAN-D4": 1.9, "ωB97M(2)": 1.1, "CCSD(T)": 1.2}, "spread_across_methods_in_powers_of_ten": 0.8, "in_ωB97M-V": {"set_by": "the saddle", "ΔH_kJ_per_mol": 128, "log10_of_the_prefactor_of_exp(−ΔH/RT)_per_s": 13.4}}, "400 °C": {"log10_of_the_rate_per_s": {"ωB97M-V": 3.5, "PBE0-D3(BJ)": 3.7, "r²SCAN-D4": 4.1, "ωB97M(2)": 3.0, "CCSD(T)": 3.1}, "spread_across_methods_in_powers_of_ten": 1.1, "in_ωB97M-V": {"set_by": "the saddle", "ΔH_kJ_per_mol": 128, "log10_of_the_prefactor_of_exp(−ΔH/RT)_per_s": 13.5}}}, "species": [{"species": "In(OEt)", "name": "ethoxoindium", "formula": "C2H5InO", "spin": "singlet", "spins_tried": ["singlet", "triplet"], "starts_relaxed": {"by the learned potential": 30, "by DFT, until clearly higher": 3}, "in_PBE0-D3(BJ)": {"bonds_to_the_centre": [{"ligand": "OEt", "count": 1, "distances_Å": {"In–O": 2.012}, "bond_order": 0.87, "relaxed_force_constant_N_per_m": 215, "ligand's_intrinsic_charge_e": -0.5}], "centre's_charge_e": {"intrinsic": 0.5, "Bader": 0.7}, "dipole_moment_D": 1.44, "highest_filled_level_eV": -6.66, "orbital_gap_eV": 5.33, "zero_point_energy_kJ_per_mol": 180.3, "entropy_at_298_K_J_per_mol_K": 329, "strongest_harmonic_infrared_bands_[cm⁻¹,km/mol]": [[426, 56], [1179, 304], [2972, 122], [2993, 42], [3108, 87]], "atoms_Å": "In 0.000 0.000 0.000; C 1.844 0.073 3.179; C 0.943 1.252 2.861; O 0.293 1.128 1.641; H 1.265 -0.853 3.216; H 2.340 0.201 4.144; H 2.617 -0.036 2.413; H 1.543 2.174 2.869; H 0.201 1.362 3.665"}}, {"species": "InH", "name": "indium monohydride", "formula": "HIn", "spin": "singlet", "spins_tried": ["singlet", "triplet"], "starts_relaxed": {"by the learned potential": 14, "by DFT, until clearly higher": 2}, "in_PBE0-D3(BJ)": {"bonds_to_the_centre": [{"ligand": "H", "count": 1, "distances_Å": {"In–H": 1.851}, "bond_order": 0.94, "relaxed_force_constant_N_per_m": 124, "ligand's_intrinsic_charge_e": -0.24}], "centre's_charge_e": {"intrinsic": 0.24, "Bader": 0.5}, "dipole_moment_D": 0.8, "highest_filled_level_eV": -5.7, "orbital_gap_eV": 3.95, "zero_point_energy_kJ_per_mol": 8.7, "entropy_at_298_K_J_per_mol_K": 208, "strongest_harmonic_infrared_bands_[cm⁻¹,km/mol]": [[1454, 933]], "atoms_Å": "In 0.000 0.000 0.000; H -0.971 0.899 1.295"}}, {"species": "MeCHO", "name": "acetaldehyde", "formula": "C2H4O", "smiles": "CC=O", "spin": "singlet"}], "run_times": ["search over shapes, conformers and spins, with the learned potential OrbMol-v2, 3 runs (2 to 9 atoms): 8 to 27 s each on 4 vCPUs (AMD EPYC).", "PBE0-D3(BJ) relaxations and vibrations, in the DFT code, 3 runs (2 to 9 atoms): 23 to 210 s each on 4 vCPUs (AMD EPYC).", "single points in four functionals, with PBE0's charges and bond orders, in the DFT code, 5 runs (2 to 9 atoms): 18 to 149 s each on 4 vCPUs (AMD EPYC).", "PBE0 single points without and with spin–orbit coupling, in the DFT code, 5 runs (2 to 9 atoms): 4 to 12 s each on 4 vCPUs (AMD EPYC).", "CCSD(T) in a triple-zeta basis, and MP2 in a quadruple-zeta one, in the DFT code, 3 runs (9 atoms): 31 to 43 s each on 8 vCPUs (AMD EPYC).", "CCSD(T) in a triple-zeta basis, and MP2 in a quadruple-zeta one, in the DFT code, 2 runs (2 to 7 atoms): 6 to 10 s each on 4 vCPUs (AMD EPYC).", "search for the saddle point, with the learned potential OrbMol-v2 (9 atoms): 72 s on 4 vCPUs (AMD EPYC).", "PBE0-D3(BJ) saddle search and vibrations, in the DFT code (9 atoms): 172 s on 4 vCPUs (AMD EPYC).", "ωB97M-V saddle search, relaxations and vibrations, in the DFT code (9 atoms): 459 s on 8 vCPUs (AMD EPYC)."]}